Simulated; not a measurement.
{"formula": "BaSr3Au2", "space_group": "C2/m", "property": "orbital make-up of the electronic states", "method": {"name": "r²SCAN, with Löwdin's projections of the states", "program": "our DFT code", "known_error": "In our tests on 61 crystals, our DFT code and VASP agreed within 0.05 eV on a centre and 1 point on a share nine times in ten, but another choice of orbitals often changes a share by 10 to 60% of itself, and typically moves a centre by 0.1 eV, or by 0.3 for an early metal's d and 0.7 for a metal's p."}, "notes": ["Our DFT code projects the states on free atoms' orbitals, made orthogonal by Löwdin's method, and our own script averages over energy, so counts and shares are approximate.", "The values leave out spin–orbit coupling."], "caution": "Some of these results are doubtful; see the notes after them.", "structure": {"cell": {"a": 21.21, "b": 4.298, "c": 11.544, "beta": 114.91}, "sites": [["Ba", "4i", 0.1138, 0, 0.143], ["Sr", "4i", 0.0109, 0, 0.679], ["Sr", "4i", 0.327, 0, 0.1044], ["Sr", "4i", 0.3222, 0, 0.4418], ["Au", "4i", 0.2462, 0, 0.7908], ["Au", "4i", 0.4805, 0, 0.1099]], "relaxed_in": "r²SCAN", "starting_structure": "a calculated one from the Alexandria database"}, "values": {"filled_shells": null, "shares_at_the_fermi_level_percent": null}, "ground_state": {"method": "r²SCAN", "program": "our DFT code", "energy_above_hull_meV_per_atom": 52, "magnetic_order": "ferromagnetic", "kind_of_order_is_decided_in_this_method": false}, "notes_on_the_results": {"notes": ["A run for this analysis departs from the ground state's: a moment differs by 0.19 μB. So one of the two isn't converged, or they are in different states. For that reason its figures, which follow, don't count as the crystal's values. Filled states per atom, of the shells that this analysis covers, with their centre, and in brackets their mean energies around the 10% and the 90% mark: Ba 5p, 6.0 electrons at −14.34 eV (−14.47 to −14.22); Au 5d, 9.9 electrons at −4.67 eV (−5.06 to −4.34). Energies are from the Fermi level, and states are counted down to −12 eV, or −17 for Ba 5p. A shell may have gaps between its marks, and a little weight in a distant band can pull either one far out.", "A run for this analysis departs from the ground state's: a moment differs by 0.19 μB. So one of the two isn't converged, or they are in different states. For that reason its figures, which follow, don't count as the crystal's values. States at the Fermi level, per eV and per atom of each element: Ba 5d 0.720, Sr 4d 0.645 and Au 5d 0.025. So the states there are 20% Ba 5d, 53% Sr 4d, 1% Au 5d and 27% in other orbitals. The d shells of Ba and Sr are wide enough to take in part of their neighbours' states, so their shares can be too high. All the states, of both spins, per eV and atom: 0.614 at the Fermi level. Below it they average 0.674 over 0.3 eV and 0.537 over 1.5 eV, and above it 1.018 and 1.057. Within 1.5 eV of the Fermi level, and averaged over about 0.1 eV, that density is highest (1.26) at +1.30 eV. It is lowest (0.34) at −1.25 eV.", "The remaining notes are on the crystal's structure and ground state.", "The magnetic order is undecided, since no order with opposed spins was tried. DFT often gives a metal weak moments that the real one lacks, so this one's may not be real."]}, "run_times": {"this_property": ["Our DFT code, r²SCAN single point with density of states, 4 runs (12 atoms, 1,792-point k-mesh for the density of states, spin-polarised): from 5.7 min (324 k-points) to 20 min (845 k-points) on 16 vCPUs (AMD EPYC), summing to 50 min.", "Of these, the runs added for the analysis of the shells (methods run: r²SCAN) used 6.8 vCPU-hours.", "Of these, the runs added for the analysis of the Fermi level (methods run: r²SCAN) used 6.6 vCPU-hours.", "A calculation may also rest on runs that weren't added for it."]}}